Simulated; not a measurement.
{"formula": "MgSi2B12", "space_group": "Pnma", "property": "effective masses", "method": {"name": "r²SCAN without spin–orbit coupling or phonons, as the bare bands' conductivity masses, averaged over each edge's carriers at 300 K", "program": "The DFT code and BoltzTraP2 26.3.1", "known_error": "In our tests against HSE06 with spin–orbit coupling, r²SCAN's mean masses were 8% off for the electrons of 12 semiconductors and 13% off for the holes of nine, which were mostly too light."}, "notes": ["A carrier's mass is the harmonic mean over directions.", "The distance to the next band is the least at one k-point, among the states within 0.1 eV of the edge.", "Coordinates of k are in the reciprocal axes of the conventional cell.", "The remaining notes are on the crystal's structure and ground state.", "The gap in r²SCAN is typically 20 to 30% too narrow, by our tests."], "values": {"electron_mass_mₑ": 0.73, "electron_masses_by_direction_mₑ": {"along b": 0.49, "along a": 0.9, "along c": 1.1}, "electron_density_of_states_mass_mₑ": 1.2, "effective_density_of_conduction_states_at_300_K_per_cm3": 3.3e+19, "conduction_bottom_at": "near k = (0, 0.17, 0)", "distance_to_the_next_conduction_band_eV": 0.19, "hole_mass_mₑ": 1.5, "hole_masses_by_direction_mₑ": {"along b": 0.79, "along a": 1.7, "along c": 7.0}, "hole_density_of_states_mass_mₑ": 3.9, "effective_density_of_valence_states_at_300_K_per_cm3": 1.9e+20, "valence_top_at": "near k = (0.25, 0, 0.07)", "distance_to_the_next_valence_band_eV": 0.0}, "structure": {"cell": {"a": 11.003, "b": 6.113, "c": 8.377}, "sites": [["Mg", "4c", 0.0709, 0.25, 0.1589], ["Si", "4c", 0.0817, 0.25, 0.8679], ["Si", "4c", 0.4155, 0.25, 0.1012], ["B", "4c", 0.1007, 0.25, 0.4454], ["B", "4c", 0.1534, 0.25, 0.6487], ["B", "4c", 0.3526, 0.25, 0.3454], ["B", "4c", 0.403, 0.25, 0.5569], ["B", "8d", 0.1693, 0.5148, 0.9668], ["B", "8d", 0.1728, 0.017, 0.5301], ["B", "8d", 0.2082, 0.5919, 0.1662], ["B", "8d", 0.213, 0.091, 0.3335]], "relaxed_in": "r²SCAN", "starting_structure": "a measured one from the Crystallography Open Database"}, "ground_state": {"method": "r²SCAN", "program": "dft", "energy_above_hull_meV_per_atom": 0, "magnetic_order": "none"}, "run_times": {"this_property": ["r²SCAN single point with band energies, 7 runs (60 atoms, 16 k-points): from 8 s (bands at 2 k-points) to 1.8 min (bands at 320 k-points) on 16 vCPUs (AMD EPYC), summing to 6.9 min.", "BoltzTraP2, band interpolation and Boltzmann transport (60 atoms, 10 bands, 644 irreducible k-points): 10 s on 4 vCPUs (AMD EPYC).", "Together these used 1.8 vCPU-hours."]}}